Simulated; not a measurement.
{"formula": "Rb3TlOs2O8", "space_group": "P-3m1", "property": "refractive index and optical absorption", "method": {"name": "r²SCAN by independent particles, moved to HSE06's gap, without excitons, local fields, phonons or spin–orbit coupling", "program": "dft", "known_error": "We have no test on magnets, and in our tests on 54 other crystals with direct gaps over 1.2 eV, it missed the refractive index measured below the gap by 3% on average."}, "notes": ["In a magnet one shift for all transitions is crude, and those within an ion's own shell, which colour many such crystals, are missing. With Tl, spin–orbit coupling could lower the edge by anything from almost nothing to about 1.2 eV, and no value from this spectrum is corrected for that. If p, d or f levels of Tl and Os form a band edge, spin–orbit coupling mixes them, which can brighten a weak or forbidden transition, though not one that parity forbids.", "Spin–orbit coupling, which is left out, may change the gap and this spectrum.", "The onsets share the error of HSE06's gap. In our one test on a magnet of a 4d or 5d metal HSE06's gap was about 2 eV wider than the measured one, and in 44 magnetic insulators of 3d metals it missed by 0.7 eV on average.", "The remaining notes are on the crystal's structure and ground state.", "With spin–orbit coupling a gap in r²SCAN is usually too narrow, so it needn't be nearer the real one than the gap without.", "The magnetic orders were compared without spin–orbit coupling, which is strong on Os, and can change which is lowest.", "r²SCAN can choose the wrong magnetic order, or give one to a crystal that really has none."], "caution": "Some of these results are doubtful; see the notes after them.", "structure": {"cell": {"a": 6.288, "c": 8.256}, "sites": [["Rb", "1a", 0, 0, 0], ["Rb", "2d", "1/3", "2/3", 0.3472], ["Tl", "1b", 0, 0, 0.5], ["Os", "2d", "1/3", "2/3", 0.8071], ["O", "2d", "1/3", "2/3", 0.0208], ["O", "6i", 0.1819, 0.8181, 0.7188]], "relaxed_in": "r²SCAN", "starting_structure": "a calculated one from the Alexandria database"}, "values": {"refractive_index_at_long_wavelengths": 1.97, "electronic_permittivity": 3.87, "refractive_index_at_589_nm": 2.14, "refractive_index_at_589_nm_by_polarisation": {"across c": 2.14, "along c": 2.15}, "birefringence_at_long_wavelengths": 0.047, "birefringence_at_589_nm": 0.037, "abbe_number": null, "onset_of_direct_absorption_at_1_per_μm_eV": 2.36, "onset_above_band_gap_eV": 0.01, "onset_of_direct_absorption_at_10_per_μm_eV": 2.46, "direct_absorption_at_589_nm_per_μm": 0, "efficiency_of_an_ideal_solar_cell_0.5_μm_thick_by_direct_absorption_percent": 13.2}, "ground_state": {"method": "r²SCAN", "program": "dft", "energy_above_hull_meV_per_atom": 79, "magnetic_order": "antiferromagnetic"}, "notes_on_the_results": {"notes": ["Every transition is moved up by 1.13 eV, which makes the least direct gap 2.36 eV, as in HSE06. That is also its band gap.", "The transition across r²SCAN's least direct gap is weak: its Kane energy 2|p|²/m is 0.03 eV, as a mean over polarisations (0.04 across c and 0.01 along c). That is summed over the 2 transitions within about 0.03 eV of the lowest. No transition at that point up to 3.0 eV higher has a mean Kane energy of 1 eV. But absorption is strong just above that gap, so the transition across the least direct gap doesn't describe the edge.", "The polarisations' onsets lie close together: their spread, from where one reaches 1 per μm to where all do, is 0.01 eV.", "Up to 9 eV, the mean ε₂, smoothed by 0.1 eV, has 6 peaks, of which the lowest in energy and the most prominent are 1.8 at 2.5 eV, 1.8 at 3.2 eV, 5.2 at 5.6 eV and 4.4 at 6.9 eV.", "The mean index rises by 0.1262 from 656 to 486 nm, for an Abbe number of 9.1, which doesn't count, since the crystal absorbs at or near those wavelengths.", "Sunlight (AM1.5G) offers 8.1 mA/cm² above the band gap of 2.36 eV, of which a film 500 nm thick on a mirror, with no reflection at its front, absorbs 7.0. With only the radiative loss of a perfect absorber with that gap, a film's efficiency would be 13.2%.", "The order of its spins splits polarisations that the given structure makes alike, so the spread of the onsets is unsure, and the birefringence may owe something to that order.", "The remaining notes are on the crystal's structure and ground state.", "Without a U, the gap in r²SCAN of a compound with moments on an open d shell can be several times too narrow."]}, "run_times": {"this_property": ["HSE06 single point with band energies (28 atoms, 16 k-points, bands at 6 k-points, spin-polarised): 72 s on 16 vCPUs (AMD EPYC).", "r²SCAN single point with independent-particle optics (28 atoms, 72 k-points, 248 bands, k·p interpolation between the k-points, spin-polarised): 2.7 min on 16 vCPUs (Intel Xeon).", "r²SCAN single point with independent-particle optics (28 atoms, 72 k-points, 1 k-point for the optics, 59 empty bands, spin-polarised): 62 s on 16 vCPUs (Intel Xeon).", "Together these used 79 vCPU-minutes."]}}